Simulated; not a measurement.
{"formula": "Al(SeO3)2·2H2O", "space_group": "P2_1/c", "property": "band gap", "method": {"name": "HSE06, without phonons or spin–orbit coupling", "program": "dft", "known_error": "In our tests HSE06 and r²SCAN disagreed on which magnets are half-metals, as on Co₂MnSi and Co₂FeSi, and we have no test of one spin's gap against measurement."}, "notes": ["HSE06 exaggerates a metal's splitting of the spins, and can make a half-metal of one that really has no such gap, or no moments.", "The calculation keeps the crystal's symmetry, so it could miss a gap that needs orbitals or charges to order, or atoms to pair.", "The remaining notes are on the crystal's structure and ground state.", "Without a U, r²SCAN+rVV10 can turn an insulating oxide or halide with moments into a metal.", "r²SCAN+rVV10 can give a metal moments that are too large, or that the real one lacks, and can choose the wrong order."], "caution": "The crystal's structure or ground state is in some doubt; see the notes after the results.", "structure": {"cell": {"a": 7.186, "b": 6.216, "c": 9.036, "beta": 126.89}, "sites": [["Al", "2a", 0, 0, 0], ["H", "4e", 0.3156, 0.2273, 0.0442], ["H", "4e", 0.3201, 0.2406, 0.7216], ["Se", "4e", 0.2597, 0.6911, 0.8987], ["O", "4e", 0.0874, 0.5932, 0.3534], ["O", "4e", 0.2169, 0.2344, 0.0865], ["O", "4e", 0.2328, 0.6723, 0.7002], ["O", "4e", 0.4658, 0.2216, 0.9525]], "relaxed_in": "r²SCAN+rVV10", "starting_structure": "a calculated one from the Materials Project"}, "values": {"band_gap_eV": 0.0, "gap_of_one_spin_eV": 6.34, "sizes_of_the_largest_moments_within_atomic_spheres_μB": {"O": 0.19}}, "ground_state": {"method": "r²SCAN+rVV10", "program": "dft", "energy_above_hull_meV_per_atom": 64, "band_gap_eV": 0.0, "magnetic_order": "ferromagnetic", "kind_of_order_is_decided_in_this_method": false}, "notes_on_the_results": {"notes": ["The valence and conduction bands overlap, by at least 0.10 eV.", "It is a half-metal in HSE06: the majority spin has a gap of 6.34 eV, with the Fermi level about 0.8 eV above the gap's lower edge.", "In r²SCAN+rVV10 it is a half-metal too.", "The remaining notes are on the crystal's structure and ground state.", "The magnetic order is undecided, since the lowest states are too close to rank with confidence."]}, "run_times": {"this_property": ["HSE06 single point with band energies (30 atoms, 54 k-points, bands at 11 k-points, spin-polarised): 1.9 min on 16 vCPUs (Intel Xeon)."]}}